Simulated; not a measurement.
{"subject": "A step of wet etching: the Si–O bond of Si(OH)–O at a corner of the cube Si₈O₁₂, whose other corners bear H, attacked in water by HF with H₃O⁺, with 3 further water molecules", "context": "The cluster is a free molecule that stands for one site of SiO₂, with no lattice to hold it. The etchant is met in acidified HF. Clusters and etchants are crossed systematically, so this needn't be a workable etch, and one step's rate isn't a film's etch rate.", "cluster_smiles": "O[Si:1]12O[SiH]3O[SiH]4O[SiH]5O[SiH](O3)O[SiH](O[SiH](O5)O[SiH](O4)O1)[O:2]2", "etchant_smiles": "[FH:3].[OH3+]", "numbered_atoms": "1 is the centre, 2 leaves it, and 3 or an atom like it attacks. Protons on N, O, S and halogens are free to move, so the names are of the starting forms.", "total_charge": 1, "method": {"search": "A learned potential (OrbMol-v2), with a correction for the solvent that we fitted to DFT, searched at random for the complexes, intermediates and saddles, with protons passing directly or by way of the other molecules. It kept only paths on which the named etchant breaks the named bond, though a water may bind the centre too, and which leave the cluster's other bonds whole. So an attack by another of the molecules, on another bond or on a capping group may be faster. Most of that search ran on a quicker network that we taught to copy the potential, which then refined the lowest. All structures are closed shells, so no path by way of radicals, or of the solid's own electrons and holes, was searched.", "structures_and_vibrations": "B3LYP-D4 in PySCF, in a C-PCM continuum of water with SMD's radii (but at least 2 Å for metals), then converged the lowest candidates, followed each saddle downhill to both its ends by relaxations in short steps, and gave the vibrations, by differences of its forces. Its basis is def2-SVP on H to F, and def2-TZVP on heavier atoms without the main groups' f functions, with diffuse functions on N, chalcogens and halogens. Every structure, vibration and energy here is from DFT or beyond. ", "energies": "Final energies are single points by PySCF, in the def2-TZVPD basis with density fitting, in SMD's continuum of water at 25 °C, with SMD18's radii for Br and I and at least 2 Å for each metal. Elements past Kr have def2's scalar-relativistic core potentials, and there is no other relativity, no spin–orbit coupling and no counterpoise correction. The second continuum is C-PCM, with 1.2 times the van der Waals radii (1.32 Å for H, and at least 2.4 Å for metals) and no surface tensions. The values in a vacuum are on the same structures. There most ions with two or more negative charges don't bind their last electrons, which only the basis holds in.", "charges_and_bond_orders": "Charges, Wiberg's bond orders (both in intrinsic atomic orbitals) and frontier levels are ωB97M-V's in SMD. Atoms are numbered by their lines in that point's own structure, and angles are in degrees.", "free_energies": "A free energy adds to each method's energy the zero-point and thermal terms of a rigid rotor and harmonic oscillator, with Grimme's free-rotor entropy for soft modes, at 1 mol/L. Each state is the lowest arrangement that was found for it, with no symmetry number or entropy of conformers, so values are for one bond. Changes of conformer and of hydrogen bonds, the moves of protons away from an intermediate's centre or within the reactants' and products' complexes, and a metal's uptake of water are all taken to be fast.", "barriers_and_rates": "The barrier is the largest rise in free energy along the path, from the separate reactants, their complex, or any intermediate that is reached before that rise's top. B3LYP-D4, with estimated thermal terms, judges which minima off the path are so reached. But where such a minimum seemed deep enough to raise the barrier, and its way in lay within about 30 kJ/mol of that top, ωB97M-V at 25 °C settles it for all methods. Every method's barrier is along the path that is lowest by ωB97M-V, which needn't be its own lowest. Rates are Eyring's, with no tunnelling or recrossing. The continuum is that of pure water at 25 °C at every temperature, which is a rough stand-in for a hot or concentrated bath, and its own entropy is counted in the energy. Bringing molecules together costs a gas's entropy here, so a barrier from the separate reactants probably grows too fast with temperature, by roughly 15 kJ/mol in 100 K, and these rates give no reliable activation energy."}, "known_errors": "These calculations missed their check against measurements, in every method. On 31 measured rates of molecules in water, ωB97M-V's barriers are 13 kJ/mol (17%) off on average, which is over a hundredfold in rate. It orders 49 of 53 clearly different pairs of molecules' rates rightly, but its differences are about as far off as the measured ones are large. Against 19 etch rates of Si, Ge and their compounds, each taken as one site's barrier, it's 27 kJ/mol (30%) off, and orders only 16 of 21 clear pairs rightly, so it doesn't predict selectivities. Its 22 activation energies are 30 kJ/mol (51%) too low on average. No molecule tested an oxidation, fluoride's attack on Si, or any bond of Si or Ge but Si–O, and nothing tested HfO₂, ZrO₂, a low-k film or any III–V compound but AlN. For Si–O bonds, ωB97M-V's barriers are 13 kJ/mol (19%) too high on average for four methylsiloxanes with H₃O⁺ and OH⁻, but 30 (30%) too low against six etch rates of silica. In our own tests, three new searches in place of the one, with an earlier and less thorough way of following them up, moved 102 barriers by 4 kJ/mol (6%) on average, 13 of them by over 10, and by at most 26. Converging and vibrating the structures again in a triple-zeta basis on every atom moved 21 smaller cases' barriers by 1.2 kJ/mol (1.4%) on average, and by at most 4. The forces leave out the grid's response. Adding it, on a finer grid, moved 34 structures' free energies by 0.3 kJ/mol on average (0.4% of a typical barrier), and by at most 3.", "separate_reactants": {"about": "The zero of every level is the cluster alone at 1 mol/L, and the etchant together with its waters at 1 mol/L, each in the continuum. That leaves out the coming together of HF and H₃O⁺ from a dilute bath, whose free energy is +21 kJ/mol by ωB97M-V at 1 mol/L, from three waters round each.", "cluster": {"centre": "Si2", "centre's_charge": 1.97, "centre's_neighbours": [{"atoms": "Si2–O21", "group": "O(Si), which leaves", "length_ang": 1.622, "bond_order": 0.72, "charge": -1.01, "hydrogen_bonds_accepted": 0}, {"atoms": "Si2–O1", "group": "OH", "length_ang": 1.62, "bond_order": 0.79, "charge": -0.9, "hydrogen_bonds_accepted": 0, "angle_from_the_leaving_atom": 106}, {"atoms": "Si2–O3", "group": "O(Si)", "length_ang": 1.626, "bond_order": 0.71, "charge": -1.01, "hydrogen_bonds_accepted": 0, "angle_from_the_leaving_atom": 110}, {"atoms": "Si2–O20", "group": "O(Si)", "length_ang": 1.626, "bond_order": 0.71, "charge": -1.01, "hydrogen_bonds_accepted": 0, "angle_from_the_leaving_atom": 110}], "highest_filled_eV": -11.339, "lowest_empty_eV": 0.742}, "etchant_with_its_waters": {"molecules": "HF + H₃O⁺ + 3 H₂O", "highest_filled_eV": -12.274, "imaginary_modes_counted_as_real_per_cm": ["30i"]}}, "mechanism": "associative: the centre takes a new group, and the bond breaks afterwards", "lowest_path_found": [{"point": "the reactants' complex", "molecules": "Si₈H₈O₁₃ + HF + H₃O⁺ + 3 H₂O", "free_energy_at_25_C_kJ_per_mol": {"ωB97M-V": 31.6, "PBE0-D3(BJ)": 27.0, "r²SCAN-D4": 30.1, "LC-ωPBE-D3(BJ)": 30.3, "ωB97M-V in C-PCM": 31.4}, "energy_without_thermal_terms_by_ωB97M-V_kJ_per_mol": -35.5, "centre": "Si2", "centre's_charge": 1.97, "centre's_neighbours": [{"atoms": "Si2–O21", "group": "O(Si), which leaves", "length_ang": 1.62, "bond_order": 0.73, "charge": -1.0, "hydrogen_bonds_accepted": 0}, {"atoms": "Si2–O1", "group": "OH", "length_ang": 1.633, "bond_order": 0.74, "charge": -0.86, "hydrogen_bonds_accepted": 1, "angle_from_the_leaving_atom": 111}, {"atoms": "Si2–O3", "group": "O(Si)", "length_ang": 1.619, "bond_order": 0.72, "charge": -1.0, "hydrogen_bonds_accepted": 0, "angle_from_the_leaving_atom": 111}, {"atoms": "Si2–O20", "group": "O(Si)", "length_ang": 1.619, "bond_order": 0.73, "charge": -1.01, "hydrogen_bonds_accepted": 0, "angle_from_the_leaving_atom": 109}]}, {"point": "saddle 1", "what": "Between the two ends of its descents, Si2–F22 forms and H42 moves from F22 to O25.", "unstable_mode_per_cm": "255i", "that_mode_mostly_changes": ["F22–H42", "O25–H42", "Si2–F22"], "free_energy_at_25_C_kJ_per_mol": {"ωB97M-V": 71.5, "PBE0-D3(BJ)": 78.2, "r²SCAN-D4": 72.7, "LC-ωPBE-D3(BJ)": 77.5, "ωB97M-V in C-PCM": 85.8}, "energy_without_thermal_terms_by_ωB97M-V_kJ_per_mol": -1.5, "centre": "Si2", "centre's_charge": 1.93, "centre's_neighbours": [{"atoms": "Si2–O21", "group": "O(Si), which leaves", "length_ang": 1.628, "bond_order": 0.7, "charge": -1.0, "hydrogen_bonds_accepted": 0}, {"atoms": "Si2–O1", "group": "OH", "length_ang": 1.662, "bond_order": 0.7, "charge": -0.84, "hydrogen_bonds_accepted": 1, "angle_from_the_leaving_atom": 118}, {"atoms": "Si2–O3", "group": "O(Si)", "length_ang": 1.678, "bond_order": 0.64, "charge": -1.02, "hydrogen_bonds_accepted": 0, "angle_from_the_leaving_atom": 100}, {"atoms": "Si2–O20", "group": "O(Si)", "length_ang": 1.63, "bond_order": 0.7, "charge": -1.0, "hydrogen_bonds_accepted": 0, "angle_from_the_leaving_atom": 118}, {"atoms": "Si2–F22", "group": "F", "length_ang": 2.148, "bond_order": 0.22, "charge": -0.57, "hydrogen_bonds_accepted": 1, "angle_from_the_leaving_atom": 81}], "other_changing_bonds": [{"atoms": "F22–H42", "length_ang": 1.18, "bond_order": 0.37}, {"atoms": "O25–H42", "length_ang": 1.169, "bond_order": 0.46}]}, {"point": "intermediate 1", "what": "an adduct", "molecules": "Si₈H₈O₁₃F⁻ + 2 H₃O⁺ + 2 H₂O", "free_energy_at_25_C_kJ_per_mol": {"ωB97M-V": 64.7, "PBE0-D3(BJ)": 68.8, "r²SCAN-D4": 64.6, "LC-ωPBE-D3(BJ)": 67.6, "ωB97M-V in C-PCM": 80.4}, "energy_without_thermal_terms_by_ωB97M-V_kJ_per_mol": -12.7, "centre": "Si2", "centre's_charge": 1.92, "centre's_neighbours": [{"atoms": "Si2–O21", "group": "O(Si), which leaves", "length_ang": 1.657, "bond_order": 0.67, "charge": -1.01, "hydrogen_bonds_accepted": 0}, {"atoms": "Si2–O1", "group": "OH", "length_ang": 1.699, "bond_order": 0.65, "charge": -0.81, "hydrogen_bonds_accepted": 1, "angle_from_the_leaving_atom": 123}, {"atoms": "Si2–O3", "group": "O(Si)", "length_ang": 1.726, "bond_order": 0.57, "charge": -1.02, "hydrogen_bonds_accepted": 0, "angle_from_the_leaving_atom": 94}, {"atoms": "Si2–O20", "group": "O(Si)", "length_ang": 1.655, "bond_order": 0.66, "charge": -1.0, "hydrogen_bonds_accepted": 0, "angle_from_the_leaving_atom": 119}, {"atoms": "Si2–F22", "group": "F", "length_ang": 1.78, "bond_order": 0.43, "charge": -0.59, "hydrogen_bonds_accepted": 1, "angle_from_the_leaving_atom": 88}]}, {"point": "saddle 2", "what": "Between the two ends of its descents, Si2–O21 breaks and H44 moves from O26 to O21.", "unstable_mode_per_cm": "596i", "that_mode_mostly_changes": ["O21–H44", "O26–H44"], "free_energy_at_25_C_kJ_per_mol": {"ωB97M-V": 62.2, "PBE0-D3(BJ)": 66.9, "r²SCAN-D4": 60.5, "LC-ωPBE-D3(BJ)": 64.3, "ωB97M-V in C-PCM": 71.8}, "energy_without_thermal_terms_by_ωB97M-V_kJ_per_mol": -9.3, "note": "By ωB97M-V, with the thermal terms, it lies under a neighbouring minimum, and so is no barrier from that side.", "centre": "Si2", "centre's_charge": 1.92, "centre's_neighbours": [{"atoms": "Si2–O21", "group": "O(Si), which leaves", "length_ang": 1.889, "bond_order": 0.41, "charge": -0.92, "hydrogen_bonds_accepted": 1}, {"atoms": "Si2–O1", "group": "OH", "length_ang": 1.675, "bond_order": 0.69, "charge": -0.84, "hydrogen_bonds_accepted": 1, "angle_from_the_leaving_atom": 85}, {"atoms": "Si2–O3", "group": "O(Si)", "length_ang": 1.642, "bond_order": 0.69, "charge": -1.0, "hydrogen_bonds_accepted": 0, "angle_from_the_leaving_atom": 89}, {"atoms": "Si2–O20", "group": "O(Si)", "length_ang": 1.66, "bond_order": 0.65, "charge": -1.0, "hydrogen_bonds_accepted": 1, "angle_from_the_leaving_atom": 89}, {"atoms": "Si2–F22", "group": "F", "length_ang": 1.695, "bond_order": 0.52, "charge": -0.63, "hydrogen_bonds_accepted": 0, "angle_from_the_leaving_atom": 176}], "other_changing_bonds": [{"atoms": "O21–H44", "length_ang": 1.226, "bond_order": 0.39}, {"atoms": "O26–H44", "length_ang": 1.198, "bond_order": 0.43}]}, {"point": "the products' complex", "molecules": "Si₈H₉O₁₃F + H₃O⁺ + 3 H₂O", "free_energy_at_25_C_kJ_per_mol": {"ωB97M-V": 9.9, "PBE0-D3(BJ)": 8.9, "r²SCAN-D4": 9.7, "LC-ωPBE-D3(BJ)": 14.6, "ωB97M-V in C-PCM": 7.8}, "energy_without_thermal_terms_by_ωB97M-V_kJ_per_mol": -55.1, "centre": "Si2", "centre's_charge": 2.02, "centre's_neighbours": [{"atoms": "Si2–O21", "group": "OH(Si), which leaves", "length_ang": 3.907, "bond_order": 0, "charge": -0.88, "hydrogen_bonds_accepted": 1}, {"atoms": "Si2–O1", "group": "OH", "length_ang": 1.611, "bond_order": 0.79, "charge": -0.89, "hydrogen_bonds_accepted": 1}, {"atoms": "Si2–O3", "group": "O(Si)", "length_ang": 1.613, "bond_order": 0.74, "charge": -1.01, "hydrogen_bonds_accepted": 0}, {"atoms": "Si2–O20", "group": "O(Si)", "length_ang": 1.616, "bond_order": 0.72, "charge": -1.01, "hydrogen_bonds_accepted": 0}, {"atoms": "Si2–F22", "group": "F", "length_ang": 1.604, "bond_order": 0.63, "charge": -0.58, "hydrogen_bonds_accepted": 0}]}], "barrier": {"at_25_C_kJ_per_mol": {"ωB97M-V": 71.5, "PBE0-D3(BJ)": 78.2, "r²SCAN-D4": 72.7, "LC-ωPBE-D3(BJ)": 77.5, "ωB97M-V in C-PCM": 85.8}, "range_over_the_methods_kJ_per_mol": 14.3, "that_range_as_percent_of_ωB97M-V's_barrier": 20, "by_ωB97M-V_it_runs": "from the separate reactants to saddle 1", "its_parts_by_ωB97M-V_kJ_per_mol": {"energy_in_a_vacuum": 22.4, "the_continuum": -23.9, "zero_point_energy": 14.2, "thermal_enthalpy": -0.7, "minus_T_times_entropy": 59.5}, "the_same_rise_by_the_structures'_B3LYP-D4_kJ_per_mol": 76.0}, "rates": [{"celsius": 25, "barrier_by_ωB97M-V_kJ_per_mol": 71.5, "log10_of_the_rate_per_second_with_1_mol_per_L_of_etchant_with_its_parts_together": {"ωB97M-V": 0.3, "PBE0-D3(BJ)": -0.9, "r²SCAN-D4": 0.1, "LC-ωPBE-D3(BJ)": -0.8, "ωB97M-V in C-PCM": -2.2}}, {"celsius": 80, "barrier_by_ωB97M-V_kJ_per_mol": 82.9, "log10_of_the_rate_per_second_with_1_mol_per_L_of_etchant_with_its_parts_together": {"ωB97M-V": 0.6, "PBE0-D3(BJ)": -0.4, "r²SCAN-D4": 0.4, "LC-ωPBE-D3(BJ)": -0.3, "ωB97M-V in C-PCM": -1.5}}], "another_path": {"mechanism": "associative: the centre takes a new group, and the bond breaks afterwards", "points": ["the reactants' complex", {"point": "saddle 3", "what": "Between the two ends of its descents, Si2–F22 forms, H27 moves from O25 to O1 and H44 moves from F22 to O26.", "unstable_mode_per_cm": "222i", "that_mode_mostly_changes": ["F22–H44", "Si2–F22", "O26–H44"], "free_energy_at_25_C_kJ_per_mol": {"ωB97M-V": 72.8, "PBE0-D3(BJ)": 79.4, "r²SCAN-D4": 72.0, "LC-ωPBE-D3(BJ)": 76.2, "ωB97M-V in C-PCM": 82.8}, "energy_without_thermal_terms_by_ωB97M-V_kJ_per_mol": 11.1, "centre": "Si2", "centre's_charge": 1.92, "centre's_neighbours": [{"atoms": "Si2–O21", "group": "O(Si), which leaves", "length_ang": 1.637, "bond_order": 0.69, "charge": -1.0, "hydrogen_bonds_accepted": 0}, {"atoms": "Si2–O1", "group": "OH", "length_ang": 1.659, "bond_order": 0.7, "charge": -0.83, "hydrogen_bonds_accepted": 1, "angle_from_the_leaving_atom": 120}, {"atoms": "Si2–O3", "group": "O(Si)", "length_ang": 1.685, "bond_order": 0.62, "charge": -1.02, "hydrogen_bonds_accepted": 0, "angle_from_the_leaving_atom": 98}, {"atoms": "Si2–O20", "group": "O(Si)", "length_ang": 1.637, "bond_order": 0.69, "charge": -1.0, "hydrogen_bonds_accepted": 0, "angle_from_the_leaving_atom": 118}, {"atoms": "Si2–F22", "group": "F", "length_ang": 2.061, "bond_order": 0.26, "charge": -0.57, "hydrogen_bonds_accepted": 1, "angle_from_the_leaving_atom": 82}], "other_changing_bonds": [{"atoms": "O1–H27", "length_ang": 1.403, "bond_order": 0.25}, {"atoms": "F22–H44", "length_ang": 1.222, "bond_order": 0.33}, {"atoms": "O25–H27", "length_ang": 1.073, "bond_order": 0.57}, {"atoms": "O26–H44", "length_ang": 1.132, "bond_order": 0.49}], "other_imaginary_modes_counted_as_real_per_cm": ["18i"]}, {"point": "intermediate 2", "what": "an adduct", "molecules": "Si₈H₉O₁₃F + H₃O⁺ + 3 H₂O", "free_energy_at_25_C_kJ_per_mol": {"ωB97M-V": 52.0, "PBE0-D3(BJ)": 60.9, "r²SCAN-D4": 56.5, "LC-ωPBE-D3(BJ)": 55.8, "ωB97M-V in C-PCM": 60.3}, "energy_without_thermal_terms_by_ωB97M-V_kJ_per_mol": -21.8, "centre": "Si2", "centre's_charge": 1.94, "centre's_neighbours": [{"atoms": "Si2–O21", "group": "O(Si), which leaves", "length_ang": 1.717, "bond_order": 0.58, "charge": -1.0, "hydrogen_bonds_accepted": 1}, {"atoms": "Si2–O1", "group": "OH₂", "length_ang": 1.949, "bond_order": 0.38, "charge": -0.7, "hydrogen_bonds_accepted": 0, "angle_from_the_leaving_atom": 171}, {"atoms": "Si2–O3", "group": "O(Si)", "length_ang": 1.635, "bond_order": 0.69, "charge": -1.01, "hydrogen_bonds_accepted": 0, "angle_from_the_leaving_atom": 98}, {"atoms": "Si2–O20", "group": "O(Si)", "length_ang": 1.645, "bond_order": 0.68, "charge": -1.01, "hydrogen_bonds_accepted": 0, "angle_from_the_leaving_atom": 95}, {"atoms": "Si2–F22", "group": "F", "length_ang": 1.628, "bond_order": 0.61, "charge": -0.58, "hydrogen_bonds_accepted": 0, "angle_from_the_leaving_atom": 90}]}, {"point": "saddle 4", "what": "Between the two ends of its descents, Si2–O21 breaks, H35 moves from O25 to O24, H36 moves from O1 to O23 and H39 moves from O24 to O21.", "unstable_mode_per_cm": "344i", "that_mode_mostly_changes": ["O24–H39", "O21–H39"], "free_energy_at_25_C_kJ_per_mol": {"ωB97M-V": 73.0, "PBE0-D3(BJ)": 78.6, "r²SCAN-D4": 72.0, "LC-ωPBE-D3(BJ)": 73.7, "ωB97M-V in C-PCM": 80.1}, "energy_without_thermal_terms_by_ωB97M-V_kJ_per_mol": 10.4, "centre": "Si2", "centre's_charge": 1.95, "centre's_neighbours": [{"atoms": "Si2–O21", "group": "OH(Si), which leaves", "length_ang": 1.907, "bond_order": 0.39, "charge": -0.89, "hydrogen_bonds_accepted": 0}, {"atoms": "Si2–O1", "group": "OH₂", "length_ang": 1.712, "bond_order": 0.6, "charge": -0.71, "hydrogen_bonds_accepted": 0, "angle_from_the_leaving_atom": 83}, {"atoms": "Si2–O3", "group": "O(Si)", "length_ang": 1.627, "bond_order": 0.71, "charge": -1.01, "hydrogen_bonds_accepted": 0, "angle_from_the_leaving_atom": 90}, {"atoms": "Si2–O20", "group": "O(Si)", "length_ang": 1.639, "bond_order": 0.7, "charge": -1.0, "hydrogen_bonds_accepted": 0, "angle_from_the_leaving_atom": 89}, {"atoms": "Si2–F22", "group": "F", "length_ang": 1.67, "bond_order": 0.54, "charge": -0.62, "hydrogen_bonds_accepted": 0, "angle_from_the_leaving_atom": 172}], "other_changing_bonds": [{"atoms": "O1–H36", "length_ang": 1.056, "bond_order": 0.58}, {"atoms": "O21–H39", "length_ang": 1.141, "bond_order": 0.48}, {"atoms": "O23–H36", "length_ang": 1.441, "bond_order": 0.23}, {"atoms": "O24–H39", "length_ang": 1.299, "bond_order": 0.34}, {"atoms": "O25–H35", "length_ang": 1.625, "bond_order": 0.15}]}, "the products' complex"], "barrier_at_25_C_kJ_per_mol": {"ωB97M-V": 73.0, "PBE0-D3(BJ)": 79.4, "r²SCAN-D4": 72.0, "LC-ωPBE-D3(BJ)": 76.2, "ωB97M-V in C-PCM": 82.8}}, "net_reaction": {"about": "That bond's reaction with the neutral reagent, between separate molecules in the continuum with no explicit water, each at 1 mol/L but for water, which is pure. Against eight measured equilibria, ωB97M-V's net reactions are 28 kJ/mol (109%) too favourable for the four in which HF replaces a borate's OH, and 6 (47%) off on average for the rest. Against the NBS tables (Wagman et al., J. Phys. Chem. Ref. Data 11, Suppl. 2, 1982), ωB97M-V in SMD hydrates a lone HF 14 kJ/mol (43%) too weakly, and a water 4 kJ/mol (16%) too strongly, which by itself makes the side with HF too high.", "smiles": "F + O[Si]12O[SiH]3O[SiH]4O[SiH]5O[SiH](O3)O[SiH](O[SiH](O5)O[SiH](O4)O1)O2 >> O[SiH]1O[SiH]2O[SiH]3O[SiH](O1)O[SiH]1O[SiH](O3)O[SiH](O2)O[Si](O)(F)O1", "free_energy_at_25_C_kJ_per_mol": {"ωB97M-V": -8.3, "PBE0-D3(BJ)": -9.8, "r²SCAN-D4": -15.9, "LC-ωPBE-D3(BJ)": -4.6, "ωB97M-V in C-PCM": -6.9}, "energy_without_thermal_terms_by_ωB97M-V_kJ_per_mol": -45.8}, "other_saddles_or_held_points": {"about": "These are the structures' own B3LYP-D4 energies, with no thermal terms, above the reactants' complex. None is on the paths above.", "list": [{"between": ["the products' complex", "an adduct"], "is_a_saddle": true, "energy_kJ_per_mol": 55.0, "changing_bonds_ang": ["Si–O 2.19"]}, {"between": ["intermediate 2", "an adduct"], "is_a_saddle": true, "energy_kJ_per_mol": 61.7, "changing_bonds_ang": ["O–H 1.92", "O–H 1.30", "O–H 1.14"]}, {"between": ["intermediate 2", "intermediate 1"], "is_a_saddle": true, "energy_kJ_per_mol": 80.7, "changing_bonds_ang": ["O–H 2.70"]}]}, "starts_in_the_search": 11354, "series": ["SiOH with three bridges to a siloxane cage, in which what changes is the cage", "Si(OH)–O at a corner of the cube Si₈O₁₂, whose other corners bear H with each etchant"], "structures_ang": {"the separate cluster": ["O -2.585 -3.057 -1.117", "Si -1.547 -1.897 -0.668", "O -1.271 -1.941 0.934", "Si -0.601 -1.269 2.260", "O 1.021 -1.266 2.093", "Si 2.337 -0.847 1.224", "O 2.424 0.780 1.140", "Si 1.728 2.200 0.742", "O 0.303 2.332 1.523", "Si -1.209 1.779 1.781", "O -1.126 0.269 2.392", "O -2.009 1.737 0.360", "Si -2.156 1.140 -1.150", "O -0.839 1.555 -2.018", "Si 0.783 1.553 -2.188", "O 1.457 2.229 -0.866", "O 1.303 0.013 -2.320", "Si 1.389 -1.495 -1.704", "O 2.191 -1.449 -0.285", "O -0.125 -2.044 -1.441", "O -2.243 -0.487 -1.066", "H -2.368 -3.989 -0.963", "H -0.978 -2.028 3.448", "H 3.540 -1.378 1.857", "H 2.606 3.305 1.117", "H -1.906 2.657 2.717", "H -3.359 1.670 -1.784", "H 1.159 2.307 -3.380", "H 2.081 -2.377 -2.639"], "the reactants' complex": ["O 0.459 -1.577 2.754", "Si -0.103 -0.380 1.796", "O 1.189 0.182 0.996", "Si 1.777 1.170 -0.162", "O 1.054 0.777 -1.584", "Si -0.354 0.903 -2.426", "O -0.909 2.426 -2.316", "Si -1.679 3.613 -1.502", "O -0.646 4.238 -0.402", "Si 0.437 3.885 0.766", "O 1.426 2.708 0.218", "O -0.359 3.339 2.081", "Si -1.429 2.293 2.729", "O -2.791 2.298 1.835", "Si -3.567 2.000 0.431", "O -2.963 2.978 -0.726", "O -3.314 0.447 0.002", "Si -2.246 -0.692 -0.478", "O -1.436 -0.121 -1.773", "O -1.192 -0.950 0.742", "O -0.776 0.794 2.688", "F 0.320 -4.712 0.198", "O 2.103 -1.881 -2.136", "O 3.591 -2.429 0.092", "O -0.172 -3.169 -1.523", "O 1.986 -3.484 1.692", "H -0.114 -1.967 3.434", "H 3.218 0.981 -0.289", "H -0.102 0.549 -3.820", "H -2.115 4.656 -2.425", "H 1.210 5.075 1.108", "H -1.726 2.665 4.108", "H -4.998 2.244 0.593", "H -2.956 -1.920 -0.810", "H 0.088 -4.026 -0.605", "H 2.533 -2.107 -2.977", "H 1.448 -2.770 2.142", "H 1.904 -0.928 -2.187", "H 3.098 -2.184 -0.732", "H 2.669 -3.012 1.035", "H -0.533 -3.598 -2.315", "H 0.661 -2.701 -1.807", "H 1.339 -4.010 1.124", "H 3.970 -1.603 0.432"], "saddle 1": ["O 1.714 -1.580 1.400", "Si 0.391 -1.004 0.575", "O -0.738 -1.251 1.791", "Si -2.310 -1.240 2.153", "O -2.882 0.294 2.141", "Si -3.145 1.705 1.376", "O -4.180 1.462 0.135", "Si -4.534 0.622 -1.217", "O -4.625 -0.964 -0.848", "Si -3.821 -2.318 -0.415", "O -3.164 -2.106 1.059", "O -2.635 -2.593 -1.504", "Si -1.129 -2.124 -1.937", "O -1.228 -0.699 -2.729", "Si -1.777 0.836 -2.750", "O -3.349 0.849 -2.314", "O -0.919 1.723 -1.686", "Si -0.430 1.954 -0.145", "O -1.737 2.274 0.780", "O 0.298 0.614 0.398", "O -0.250 -1.942 -0.591", "F 1.916 -0.774 -0.920", "O 3.234 2.141 1.481", "O 3.960 -0.354 1.739", "O 3.294 1.123 -1.050", "O 5.474 -0.377 -0.396", "H 2.404 2.394 1.917", "H -2.525 -1.812 3.483", "H -3.716 2.680 2.301", "H -5.810 1.078 -1.762", "H -4.745 -3.449 -0.397", "H -0.543 -3.133 -2.816", "H -1.630 1.396 -4.091", "H 0.489 3.088 -0.088", "H 3.880 2.825 1.724", "H 3.696 0.624 1.751", "H 4.195 0.718 -0.986", "H 6.377 -0.043 -0.264", "H 4.578 -0.461 0.943", "H 3.101 -0.877 1.558", "H 3.194 1.640 -0.209", "H 2.575 0.203 -0.976", "H 1.483 -1.931 2.276", "H 5.570 -1.209 -0.889"], "intermediate 1": ["O 1.990 -1.781 1.840", "Si 0.819 -1.247 0.731", "O -0.422 -1.606 1.874", "Si -1.998 -1.669 2.155", "O -2.646 -0.160 2.218", "Si -3.003 1.250 1.498", "O -4.032 0.986 0.254", "Si -4.179 0.250 -1.195", "O -4.212 -1.365 -0.972", "Si -3.370 -2.693 -0.523", "O -2.799 -2.492 0.983", "O -2.125 -2.891 -1.562", "Si -0.612 -2.329 -1.848", "O -0.730 -0.850 -2.539", "Si -1.325 0.663 -2.548", "O -2.892 0.639 -2.116", "O -0.478 1.575 -1.475", "Si -0.210 1.712 0.150", "O -1.642 1.924 0.899", "O 0.516 0.379 0.676", "O 0.170 -2.217 -0.444", "F 2.218 -0.999 -0.342", "O 3.684 1.921 1.551", "O 4.119 -0.569 2.230", "O 3.468 1.105 -0.940", "O 2.080 2.471 -2.577", "H 4.389 2.545 1.797", "H -2.266 -2.327 3.437", "H -3.629 2.162 2.453", "H -5.412 0.684 -1.847", "H -4.248 -3.860 -0.583", "H 0.059 -3.240 -2.775", "H -1.174 1.252 -3.877", "H 0.626 2.890 0.372", "H 2.865 2.282 1.932", "H 3.968 0.408 1.994", "H 3.557 1.564 -0.050", "H 2.218 3.430 -2.517", "H 4.822 -0.909 1.646", "H 3.221 -1.113 2.037", "H 2.920 1.696 -1.590", "H 2.947 0.258 -0.751", "H 1.604 -2.056 2.687", "H 1.143 2.327 -2.342"], "saddle 2": ["O 0.381 2.823 0.581", "Si 0.481 1.218 1.050", "O 1.907 0.405 1.015", "Si 2.921 -0.756 1.493", "O 2.234 -1.635 2.690", "Si 0.923 -2.479 3.165", "O 0.653 -3.697 2.116", "Si 0.415 -4.310 0.625", "O 1.611 -3.801 -0.360", "Si 2.395 -2.510 -0.982", "O 3.197 -1.747 0.218", "O 1.303 -1.488 -1.625", "Si -0.014 -0.532 -1.652", "O -1.275 -1.362 -1.053", "Si -2.005 -2.484 -0.125", "O -1.013 -3.767 0.048", "O -2.290 -1.832 1.348", "Si -1.555 -0.746 2.330", "O -0.371 -1.485 3.167", "O -0.926 0.385 1.338", "O 0.265 0.850 -0.790", "F 0.664 1.656 2.677", "O -1.642 3.589 -0.859", "O -3.007 1.498 -0.389", "O -0.784 3.668 -3.340", "O 1.331 2.423 -2.291", "H -1.384 3.634 -1.832", "H 4.195 -0.212 1.958", "H 1.140 -3.013 4.507", "H 0.404 -5.769 0.676", "H 3.338 -2.956 -2.003", "H -0.290 -0.131 -3.033", "H -3.262 -2.912 -0.733", "H -2.536 -0.180 3.254", "H -0.805 3.355 -0.332", "H 1.888 3.063 -1.815", "H -1.265 3.130 -3.991", "H -3.802 1.656 0.146", "H -2.274 2.781 -0.719", "H -2.380 1.039 0.205", "H 0.611 2.946 -2.747", "H -0.696 4.551 -3.738", "H 0.510 3.450 1.310", "H 0.809 1.683 -1.507"], "the products' complex": ["O 0.780 3.030 0.154", "Si 1.008 1.855 1.232", "O 2.389 1.058 0.987", "Si 3.265 -0.293 1.286", "O 2.540 -1.113 2.494", "Si 1.340 -2.079 3.028", "O 1.266 -3.408 2.085", "Si 0.820 -3.976 0.621", "O 1.818 -3.367 -0.515", "Si 2.521 -2.066 -1.202", "O 3.298 -1.204 -0.059", "O 1.366 -1.127 -1.860", "Si -0.136 -0.836 -2.417", "O -1.240 -1.674 -1.563", "Si -1.767 -2.354 -0.184", "O -0.702 -3.476 0.315", "O -1.906 -1.185 0.962", "Si -1.100 -0.315 2.088", "O -0.076 -1.274 2.910", "O -0.241 0.832 1.307", "O -0.482 0.750 -2.208", "F 1.089 2.589 2.656", "O -1.836 3.915 -0.022", "O -2.658 1.963 -1.428", "O -4.164 0.413 -0.035", "O 1.389 2.647 -2.403", "H -1.921 4.775 -0.463", "H 4.626 0.073 1.669", "H 1.585 -2.462 4.415", "H 0.882 -5.434 0.614", "H 3.480 -2.503 -2.214", "H -0.231 -1.232 -3.825", "H -3.078 -2.959 -0.398", "H -2.071 0.288 2.998", "H -0.869 3.747 0.056", "H 1.220 3.393 -3.002", "H -4.743 0.883 0.587", "H -3.245 1.353 -0.852", "H -2.348 2.770 -0.859", "H -1.834 1.454 -1.715", "H 2.292 2.349 -2.599", "H -3.601 -0.160 0.517", "H 1.056 2.919 -0.798", "H 0.218 1.441 -2.361"], "saddle 3": ["O -2.453 0.772 -1.020", "Si -1.101 0.447 -0.115", "O -0.200 1.770 -0.642", "Si 1.045 2.753 -0.381", "O 2.435 2.046 -0.892", "Si 3.374 0.718 -0.899", "O 4.082 0.553 0.565", "Si 3.899 0.535 2.185", "O 3.097 1.878 2.647", "Si 1.666 2.664 2.716", "O 1.214 3.093 1.213", "O 0.548 1.658 3.356", "Si -0.466 0.441 2.940", "O 0.387 -0.950 2.861", "Si 1.731 -1.743 2.390", "O 3.027 -0.778 2.609", "O 1.605 -2.117 0.808", "Si 1.250 -1.581 -0.696", "O 2.457 -0.599 -1.194", "O -0.146 -0.768 -0.655", "O -1.088 0.784 1.487", "F -2.311 -1.104 0.502", "O -2.483 2.852 -2.657", "O -2.173 -2.942 -2.720", "O -3.785 -0.961 -2.182", "O -1.755 -3.300 -0.138", "H -3.219 -0.215 -1.659", "H 0.870 4.010 -1.111", "H 4.406 0.838 -1.926", "H 5.208 0.492 2.831", "H 1.802 3.850 3.559", "H -1.510 0.319 3.955", "H 1.887 -2.966 3.174", "H 1.151 -2.716 -1.610", "H -2.564 -3.653 -3.256", "H -2.408 1.585 -1.605", "H -1.590 3.174 -2.864", "H -2.932 3.617 -2.263", "H -1.361 -2.676 -3.186", "H -1.895 -3.309 -1.131", "H -4.137 -0.564 -2.999", "H -3.165 -1.720 -2.449", "H -2.379 -3.936 0.252", "H -2.021 -2.252 0.198"], "intermediate 2": ["O -2.201 1.228 -1.470", "Si -1.395 0.583 0.184", "O -0.636 2.026 0.300", "Si 0.635 2.979 -0.025", "O 1.565 2.259 -1.159", "Si 2.600 1.058 -1.546", "O 3.708 0.905 -0.359", "Si 4.058 0.433 1.163", "O 3.358 1.468 2.212", "Si 2.049 2.344 2.641", "O 1.515 3.173 1.339", "O 0.869 1.339 3.139", "Si 0.075 -0.079 2.971", "O 1.182 -1.270 2.752", "Si 2.128 -1.985 1.633", "O 3.459 -1.065 1.404", "O 1.310 -2.105 0.228", "Si 0.674 -1.393 -1.096", "O 1.770 -0.336 -1.691", "O -0.683 -0.593 -0.719", "O -0.920 -0.066 1.700", "F -2.961 0.441 0.604", "O -2.721 -2.987 -0.957", "O -3.766 -0.920 -2.134", "O -0.646 1.715 -3.548", "O -2.092 -2.639 1.430", "H -2.829 0.544 -1.813", "H 0.199 4.287 -0.508", "H 3.268 1.372 -2.807", "H 5.505 0.426 1.362", "H 2.407 3.275 3.708", "H -0.663 -0.352 4.206", "H 2.526 -3.314 2.091", "H 0.386 -2.414 -2.100", "H -3.798 -1.089 -3.091", "H -1.568 1.418 -2.226", "H -3.356 -3.724 -1.009", "H -3.150 -2.168 -1.391", "H -4.692 -0.782 -1.870", "H -2.481 -2.812 0.065", "H 0.064 2.354 -3.375", "H -0.189 0.912 -3.847", "H -2.864 -2.696 2.016", "H -1.702 -1.751 1.591"], "saddle 4": ["O -2.198 -1.415 0.685", "Si -0.793 -0.509 1.053", "O -0.935 1.070 1.417", "Si -0.342 2.303 2.293", "O 1.206 1.973 2.691", "Si 2.727 1.736 2.143", "O 3.054 2.855 1.001", "Si 2.847 3.403 -0.521", "O 1.340 4.014 -0.667", "Si -0.240 3.893 -0.288", "O -0.386 3.615 1.315", "O -0.881 2.617 -1.085", "Si -0.717 1.202 -1.851", "O 0.772 1.097 -2.514", "Si 2.344 0.798 -2.174", "O 3.010 2.156 -1.561", "O 2.423 -0.390 -1.062", "Si 2.256 -0.903 0.478", "O 2.833 0.253 1.478", "O 0.693 -1.160 0.822", "O -0.844 -0.086 -0.806", "F -0.912 -1.057 2.626", "O -3.463 -1.624 -1.454", "O -0.572 -2.199 -1.995", "O -0.710 -4.244 -0.340", "O -2.559 -3.679 1.791", "H -2.410 -2.258 1.228", "H -1.118 2.560 3.504", "H 3.675 1.859 3.247", "H 3.835 4.434 -0.822", "H -0.939 5.121 -0.653", "H -1.731 1.069 -2.895", "H 3.049 0.402 -3.390", "H 3.011 -2.140 0.658", "H -0.612 -2.981 -1.358", "H -2.710 -1.447 -0.238", "H -2.825 -1.852 -2.153", "H -3.871 -0.790 -1.742", "H -0.696 -1.069 -1.367", "H 0.293 -2.247 -2.435", "H 0.152 -4.422 0.067", "H -1.325 -4.117 0.413", "H -2.273 -3.787 2.713", "H -3.454 -4.056 1.746"]}, "run_times": ["search by a learned potential (OrbMol-v2) plus a model of solvation (44 atoms): 1,009 s on 32 vCPUs (Intel Xeon).", "convergence of saddles, with the descents to their ends, by B3LYP-D4 in C-PCM water, in PySCF, 9 runs (44 atoms): 2,511 to 9,086 s each on 32 vCPUs (AMD EPYC, Intel Xeon).", "relaxation of the lowest candidates by B3LYP-D4 in C-PCM water, in PySCF, 7 runs (29 to 44 atoms): 447 to 3,159 s each on 32 vCPUs (AMD EPYC, Intel Xeon).", "vibrations by B3LYP-D4 in C-PCM water, in PySCF, 40 runs (29 to 44 atoms): 735 to 3,840 s each on 32 vCPUs (AMD EPYC, Intel Xeon).", "def2-TZVPD single points in PySCF, in four functionals in SMD water, and in ωB97M-V also in C-PCM and a vacuum, 13 runs (44 atoms): 1,213 to 1,788 s each on 32 vCPUs (AMD EPYC, Intel Xeon).", "search by a learned potential (OrbMol-v2) plus a model of solvation, 4 runs (15 to 31 atoms): 225 to 826 s each on 16 vCPUs (AMD EPYC, Intel Xeon).", "relaxation of the lowest candidates by B3LYP-D4 in C-PCM water, in PySCF, 6 runs (2 to 15 atoms): 12 to 165 s each on 4 vCPUs (AMD EPYC, Intel Xeon).", "vibrations by B3LYP-D4 in C-PCM water, in PySCF, 2 runs (2 to 15 atoms): 7 to 311 s each on 4 vCPUs (AMD EPYC).", "search by a learned potential (OrbMol-v2) plus a model of solvation (2 atoms): 11 s on 4 vCPUs (AMD EPYC).", "def2-TZVPD single points in PySCF, in four functionals in SMD water, and in ωB97M-V also in C-PCM and a vacuum, 2 runs (29 to 31 atoms): 742 to 876 s each on 16 vCPUs (AMD EPYC, Intel Xeon).", "def2-TZVPD single points in PySCF, in four functionals in SMD water, and in ωB97M-V also in C-PCM and a vacuum, 2 runs (2 to 15 atoms): 11 to 170 s each on 4 vCPUs (AMD EPYC)."]}